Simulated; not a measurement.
{"step": "SiCl2CH2CHCH2* → SiClCH2CHCH2* + Cl*", "face": "δ-Ni₂Si(100)", "about": "Part of a network of reactions for the thermal atomic layer deposition of Ni2Si on itself. The slab was cut from the crystal at rev-vdW-DF2's lattice (a = 5.016, b = 3.715, c = 7.040 Å), and is 6.9 Å thick, with its lowest 44% of atoms held and Ni outermost. In rev-vdW-DF2 it had the lowest surface energy, by only 1 to 3%, of 57 endings of 9 low-index faces that aren't polar, each in its smallest cell, at chemical potentials midway between those of the film's equilibria with its two neighbouring solids. In rev-vdW-DF2's tests of this slab with Cl, CO and an adatom, a finer k-mesh than the energies' moved an energy of adsorption by up to 0.007 eV (0.5%), a wider cell (where the site was the same) by 0.009 eV (0.7%), and more held layers by 0.07 eV (5.0%), where the percentages are of those energies' mean size. The film is taken to be this form of the crystal, though it may grow in another, or be amorphous.", "method": "Plane-wave PAW DFT in our DFT code. rev-vdW-DF2 made the structures and vibrations, from starts that learned potentials proposed, and r²SCAN+rVV10, optB88-vdW and RPBE are single points on those structures. optB88-vdW is close kin to rev-vdW-DF2, so their agreement shows little, and RPBE has no dispersion, so it binds large fragments too weakly. A star marks what is adsorbed. Each fragment is alone in its cell on a clean face, where a film that grows is crowded and rough. Energies are electronic, with no zero-point energy unless they say so. The slab is Ni48Si24, with its lowest 32 atoms held, in a cell of 1.05 nm² by 22.5 Å, with a dipole correction. Its k-mesh is 2×2 shifted for structures and 3×3 for energies, which are extrapolated from a Gaussian smearing of 0.2 eV. Each energy had a search for lower electronic states. rev-vdW-DF2's also tested for a magnet, and the other methods have spin only where it found one. Wavenumbers are with the slab held still, so by the reduced mass the stretch of a bond to one of its atoms is too low, by up to about half where that atom is much the lighter. Reactants and products are each at their lowest found, and apart, from runs that aren't among those timed here. Atoms count as bonded within 1.22 times the sum of their covalent radii plus 0.1 Å, and hollows of different stacking aren't told apart.", "search": "The learned potential PET-MAD began 18 scans and 40 guesses with the bonds half made, and refined the lowest, which it also tried at 24 other places. Another learned potential climbed from 32 copies of the lowest tops. DFT tried 3 of the lowest paths, and a lower one may exist. Moves between sites and conformers are taken to be faster than the step. One calculator jumped between all these structures, which is the likely cause of any warning on its trajectory's energy.", "known_errors": ["Against 15 barriers of small molecules on Ru, Rh, Ir and NiAl, derived from measurements (three are those of functionals that match molecular beams, one of them RPBE), the mean absolute error was 0.41 eV (46% of the mean size) in rev-vdW-DF2, 0.50 (55%) in r²SCAN+rVV10, 0.35 (39%) in optB88-vdW and 0.16 (18%) in RPBE. On average rev-vdW-DF2 put the 7 from the gas 0.56 eV (77%) too low, the 5 splittings on the surface 0.29 eV (31%) too low and the 3 recombinations 0.28 eV (22%) too high. In rev-vdW-DF2, 29 differences between them of over 0.2 eV (0.87 on average) were 58% off, and 86% had the right sign. So rev-vdW-DF2 missed our pass mark (0.2 eV and 25%, with differences under 50% off and 85% right in sign). RPBE met it. Trends between faces are barely tested. No measured case had a halogen, a precursor or a large ligand, or was on Mo or a silicide.", "A random 162 steps were searched again on PET-MAD alone, about three times as hard and from another seed. In rev-vdW-DF2 its top was over 0.1 eV lower (about 14% of a typical barrier) in 24, and that much higher in 11. Only 10 of the lower ones were converged saddles that lead to the products, and those were at most 0.5 eV lower.", "As a test of the program alone, VASP made r²SCAN+rVV10 single points on the same structures for 1099 steps of smaller fragments without spin. Its barriers differed from our DFT code's by a mean 0.004 eV (0.6% of their mean size), and by at most 0.03."], "outcome": "The top is a saddle that was converged on DFT's forces, with a negative curvature along its mode. DFT relaxations from its two sides gave the structures before and after it. Those could stop at 0.05 eV/Å, so either may be a shelf and no true minimum.", "top_above_the_reactants_eV": {"rev-vdW-DF2": 0.29, "r²SCAN+rVV10": 0.35, "optB88-vdW": 0.29, "RPBE": 0.32, "range": "0.06 eV, 19% of their mean size (0.06 eV without RPBE)"}, "reaction_energy_eV": {"rev-vdW-DF2": 0.02, "r²SCAN+rVV10": 0.01, "optB88-vdW": 0.12, "RPBE": 0.11, "range": "0.11 eV, of values near zero (0.11 eV without RPBE)", "signs": "too near zero to tell"}, "rates": {"about": "By transition-state theory, at kT/h over the highest in free energy of the top and the two sides, with no tunnelling, diffusion or count of equivalent paths. Where two fragments meet, a constant is per site, and is to be multiplied by both coverages. The adsorbate's atoms vibrate harmonically on a rigid slab, with imaginary modes and those under 50 cm⁻¹ raised to that, which understates the entropy of what is loosely bound.", "°C": [200, 300, 400], "forward": {"rev-vdW-DF2_zero_point_change_to_the_top_eV": -0.02, "rev-vdW-DF2_prefactor_over_the_top_at_300_°C_per_s": "4.0e+12", "log10_rate_constant_per_s": {"rev-vdW-DF2": [9.6, 10.2, 10.5], "r²SCAN+rVV10": [9.0, 9.7, 10.1], "optB88-vdW": [9.6, 10.2, 10.6], "RPBE": [9.3, 9.9, 10.4], "range": [0.6, 0.5, 0.5], "range_without_RPBE": [0.6, 0.5, 0.5]}}, "backward": {"rev-vdW-DF2_zero_point_change_to_the_top_eV": 0.01, "rev-vdW-DF2_prefactor_over_the_top_at_300_°C_per_s": "5.5e+12", "log10_rate_constant_per_s": {"rev-vdW-DF2": [9.8, 10.3, 10.7], "r²SCAN+rVV10": [9.0, 9.7, 10.2], "optB88-vdW": [10.8, 11.2, 11.4], "RPBE": [10.5, 10.9, 11.1], "range": [1.8, 1.5, 1.2], "range_without_RPBE": [1.8, 1.5, 1.2]}}}, "in_rev-vdW-DF2": {"apart": {"SiCl2CH2CHCH2*": "C to 1 Ni (×2); Si to 2 Ni; Cl to 1 Ni", "SiClCH2CHCH2*": "C to 1 Ni (×2); Si to 3 Ni and 1 Si; Cl to 1 Ni", "Cl*": "Cl to 2 Ni"}, "along_the_path": {"before": {"eV_against_the_top_on_the_structures_mesh": -0.28, "parting_Si9–Cl10_Å": 2.22, "bonded": "C to 1 Ni (×2); Si to 2 Ni; Cl to 1 Ni"}, "top": {"eV_against_the_top_on_the_structures_mesh": 0.0, "parting_Si9–Cl10_Å": 2.98, "bonded": "C to 1 Ni (×2); Si to 2 Ni and 1 Si; Cl to 1 Ni"}, "after": {"eV_against_the_top_on_the_structures_mesh": -0.08, "parting_Si9–Cl10_Å": 3.46, "bonded": "C to 1 Ni (×2); Si to 2 Ni and 1 Si; Cl to 1 Ni and 1 Si"}}, "at_the_top": {"bonds_to_the_slab_Å": {"C1–Ni(s)": [2.07], "C4–Ni(s)": [2.13], "Si9–Ni(s)": [2.23, 2.27], "Si9–Si(s)": [2.9], "Cl10–Ni(s)": [2.22]}, "own_bonds_Å": {"C1–C4": 1.39, "C4–C6": 1.51, "C6–Si9": 1.91, "Si9–Cl11": 2.08}, "bader_charge_e": -0.19, "bader_charges_e": {"C1": -0.12, "C4": -0.09, "C6": -0.65, "Si9": 1.7, "Cl10": -0.52, "Cl11": -0.74}, "work_function_eV": {"clean": 4.95, "with_it": 4.95}, "d_band_centre_of_the_bonded_atoms_when_clean_eV": -1.43, "largest_move_of_a_slab_atom_Å": 0.29, "wavenumbers_cm-1": "74i 59 70 83 110 128 138 209 245 253 262 340 378 392 510 660 681 734 884 902 942 1027 1124 1164 1239 1354 1383 1489 2911 2957 3023 3049 3111", "structure_Å": "C1 0.00 0.00 2.07; H2 -1.04 -0.31 2.21; H3 0.21 1.05 2.27; C4 1.03 -0.94 2.10; H5 0.76 -2.00 2.20; C6 2.44 -0.61 2.49; H7 2.58 -0.85 3.56; H8 2.65 0.47 2.37; Si9 3.82 -1.56 1.57; Cl10 2.31 -4.10 1.94; Cl11 5.24 -2.04 3.02; Ni(s) 0.39 -0.54 0.11; Si(s) 2.50 -0.89 -0.92; Ni(s) 4.68 -1.25 -0.46; Ni(s) 3.05 -3.11 0.10"}}, "run_times": ["a search for a fragment's poses with the learned potential PET-MAD (83 atoms): 800 s on 16 vCPUs (AMD EPYC).", "a search for a step's saddles with the learned potential PET-MAD (83 atoms): 452 s on 16 vCPUs (AMD EPYC).", "rev-vdW-DF2 search for a saddle and its ends in our DFT code, with the learned potential PET-MAD choosing the steps (83 atoms): 707 s on 16 vCPUs (Intel Xeon).", "rev-vdW-DF2 relaxation of a slab in our DFT code (72 atoms): 23 s on 16 vCPUs (AMD EPYC).", "rev-vdW-DF2 single point on a slab in our DFT code, with a search for lower electronic states, 3 runs (72 to 83 atoms): 21 to 238 s each on 16 vCPUs (AMD EPYC).", "r²SCAN+rVV10 single point on a slab in our DFT code, with a search for lower electronic states, 2 runs (72 to 83 atoms): 89 to 223 s each on 16 vCPUs (AMD EPYC, Intel Xeon).", "optB88-vdW single point on a slab in our DFT code, with a search for lower electronic states, 2 runs (72 to 83 atoms): 32 to 50 s each on 16 vCPUs (AMD EPYC, Intel Xeon).", "RPBE single point on a slab in our DFT code, with a search for lower electronic states, 2 runs (72 to 83 atoms): 26 to 33 s each on 16 vCPUs (AMD EPYC).", "searches for saddles and their ends with a learned potential, and not DFT (83 atoms): 8 s on one shared H100.", "rev-vdW-DF2 force constants of an adsorbate by finite differences in our DFT code, 2 runs (83 atoms): 459 to 630 s each on 16 vCPUs (AMD EPYC)."]}